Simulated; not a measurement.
{"formula": "Ni7GaGe2", "space_group": "I4/mmm", "property": "orbital make-up of the electronic states", "method": {"name": "r²SCAN, with Löwdin's projections of the states", "program": "our DFT code", "known_error": "In our tests on 61 crystals, our DFT code and VASP agreed within 0.05 eV on a centre and 1 point on a share nine times in ten, but another choice of orbitals often changes a share by 10 to 60% of itself, and typically moves a centre by 0.1 eV, or by 0.3 for an early metal's d and 0.7 for a metal's p."}, "notes": ["Our DFT code projects the states on free atoms' orbitals, made orthogonal by Löwdin's method, and our own script averages over energy, so counts and shares are approximate.", "A shell's centre is the mean energy of the middle 80% of its filled states, over all its element's atoms, and its marks are the means around their 10% and 90% points. Its count includes its share of the bonds, so a formally empty shell has one too.", "Energies are from the Fermi level, and states are counted down to −12 eV, or −17 for Ga 4s, Ga 4p, Ge 4s and Ge 4p. A shell may have gaps between its marks, so its centre is a mean and needn't be a level. Weight in a distant band can pull a mark far out, and the centre too.", "Densities of states are of both spins, and are converged to about 5%, except beside narrow peaks and in dips. Those at the Fermi level are averaged over about 0.1 eV, so beside a steep edge they take in its tail.", "The rest of the states lies in shells that aren't named, such as most elements' outer s, or in no orbital, as between the atoms. Most metals' empty p shells aren't projected on, so their neighbours' counts and shares take in part of that weight."], "values": {"filled_shells": {"Ni 3d": {"electrons_per_atom": 8.9, "centre_eV": -1.95, "lower_mark_eV": -3.7, "upper_mark_eV": -0.7}, "Ga 4s": {"electrons_per_atom": 1.3, "centre_eV": -7.61, "lower_mark_eV": -9.2, "upper_mark_eV": -3.3}, "Ga 4p": {"electrons_per_atom": 2.6, "centre_eV": -4.03, "lower_mark_eV": -6.8, "upper_mark_eV": -1.8}, "Ge 4s": {"electrons_per_atom": 1.5, "centre_eV": -9.88, "lower_mark_eV": -11.2, "upper_mark_eV": -5.2}, "Ge 4p": {"electrons_per_atom": 3.2, "centre_eV": -4.28, "lower_mark_eV": -6.1, "upper_mark_eV": -1.6}}, "states_at_the_fermi_level_per_eV_per_atom": 0.41, "mean_states_per_eV_per_atom_in_ranges_from_the_fermi_level": {"−1.5 to 0 eV": 1.7, "−0.3 to 0 eV": 0.54, "0 to 0.3 eV": 0.41, "0 to 1.5 eV": 0.43}, "shares_at_the_fermi_level_percent": {"Ni 3d": 72, "Ge 4p": 13, "Ga 4p": 5, "Ge 4s": 2, "Ga 4s": 1, "the rest": 8}, "states_at_the_fermi_level_per_eV_per_atom_of_its_element": {"Ni 3d": 0.41, "Ga 4s": 0.031, "Ga 4p": 0.19, "Ge 4s": 0.04, "Ge 4p": 0.26}}, "structure": {"cell": {"a": 3.701, "c": 17.95}, "sites": [["Ni", "2a", 0, 0, 0], ["Ni", "4d", 0, 0.5, 0.25], ["Ni", "8g", 0, 0.5, 0.0919], ["Ga", "2b", 0, 0, 0.5], ["Ge", "4e", 0, 0, 0.1702]], "relaxed_in": "r²SCAN", "starting_structure": "a calculated one from the Alexandria database"}, "ground_state": {"method": "r²SCAN", "program": "our DFT code", "energy_above_hull_meV_per_atom": 90, "magnetic_order": "none"}, "notes_on_the_results": {"notes": ["Within 1.5 eV of the Fermi level the density of states, per eV and atom and averaged over about 0.1 eV, is highest (3.12) at −1.40 eV. It stays above half of that from −2.03 to −0.68 eV, which reaches beyond those 1.5 eV. Within 1.5 eV of the Fermi level it is lowest (0.36) at +1.25 eV."]}, "run_times": {"this_property": ["Our DFT code, r²SCAN single point with density of states (10 atoms, 10×10×10 k-mesh, 18×18×18 k-mesh for the density of states): 58 s on 16 vCPUs (Intel Xeon)."]}}